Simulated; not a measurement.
{"formula": "BaNi2Ga", "space_group": "R-3m", "property": "relaxed structure and formation energy", "method": {"name": "r²SCAN", "program": "dft", "known_error": "On alloys and other crystals with few anions or none in our tests, it missed measured formation enthalpies by 0.05 eV per atom and volumes by 1.5% on average. Its competing phases and elements may have used one too. Put on one zero, their energies agreed within 0.13 meV per atom in nine of ten, but about one magnetic run in fifty ended in another state."}, "notes": ["A learned potential took the relaxation's first steps, and DFT finished it. No distortion of lower symmetry was looked for, except any that an order of spins or orbitals brings, so the crystal may be unstable against one.", "The hull is built from a list of measured and predicted phases of these elements, in the same method. Most of those were relaxed by a learned potential and then loosely by DFT, which in a few left the potential's cell as it was.", "In our tests the cohesive energies of 22 transition metals missed by 0.4 eV per atom on average, and a compound carries its elements' errors in proportion.", "The states at the Fermi level are averaged over about 0.1 eV.", "The formation energy is relative to bcc Ba, ferromagnetic fcc Ni and α-Ga.", "Our list of phases has no other structure of this formula, so none was compared."], "structure": {"cell": {"a": 4.184, "c": 16.451}, "sites": [["Ba", "3a", 0, 0, 0], ["Ni", "6c", 0, 0, 0.1828], ["Ga", "3b", 0, 0, 0.5]], "relaxed_in": "r²SCAN", "before_relaxation": {"source": "a calculated one from the Open Quantum Materials Database", "space_group": "R-3m", "cell": {"a": 4.223, "c": 16.555}, "sites": [["Ba", "3a", 0, 0, 0], ["Ni", "6c", 0, 0, 0.1841], ["Ga", "3b", 0, 0, 0.5]]}}, "values": {"formation_energy_eV_per_atom": -0.313, "energy_above_hull_meV_per_atom": 0, "cohesive_energy_eV_per_atom": 3.86, "band_gap_eV": 0.0, "states_at_fermi_level_per_eV_per_atom": 0.47, "unenhanced_sommerfeld_coefficient_mJ_per_K2_per_mol_of_atoms": 1.11, "density_g_per_cm3": 6.48, "volume_Å3_per_atom": 20.78, "magnetic_order": "none", "dimensions_of_bonding": 3, "is_polar": false, "nearest_neighbours_Å": {"Ni–Ga": 2.43, "Ba–Ni": 3.01}, "neighbours": {"Ba": "8 Ni (2 at 3.01 and 6 at 3.46 Å, the nearest two 180° apart) and 6 Ga at 3.65 Å", "Ni": "3 Ga at 2.43 Å, 3 Ni at 2.47 Å and 4 Ba (1 at 3.01 and 3 at 3.46 Å)", "Ga": "6 Ni at 2.43 Å and 6 Ba at 3.65 Å"}, "lowest_mixture_of_other_formulas": [{"formula": "Ba2Ni2Ga", "space_group": "R-3m", "share_of_atoms": 0.417, "formation_energy_eV_per_atom": -0.251, "structure_is_from": "Alexandria"}, {"formula": "Ni3Ga", "space_group": "Pm-3m", "share_of_atoms": 0.333, "formation_energy_eV_per_atom": -0.278, "structure_is_from": "the Materials Project"}, {"formula": "BaNiGa", "space_group": "P2_1/c", "share_of_atoms": 0.25, "formation_energy_eV_per_atom": -0.371, "structure_is_by_analogy": true}], "energy_above_that_mixture_meV_per_atom": -23}, "notes_on_the_results": {"notes": ["The relaxed crystal is itself among the listed phases, one from OQMD.", "No lower state came from starting with parallel or opposed spins."]}, "run_times": {"relaxation_and_ground_state": ["The learned potential PET-OMat, first guess at the structure, which DFT may not use (4 atoms): 7 s on 4 vCPUs (AMD EPYC).", "r²SCAN single point, 9 runs: from 7 s (4 atoms, 500 k-points, light settings) to 14 s (8 atoms, 392 k-points, spin-polarised, light settings) on 4 vCPUs (AMD EPYC), summing to 97 s.", "r²SCAN single point, 2 runs (8 atoms, 250 k-points, spin-polarised, light settings): 10 to 11 s each on 16 vCPUs (AMD EPYC).", "r²SCAN relaxation (4 atoms, 500 k-points, 5 steps): 15 s on 4 vCPUs (AMD EPYC).", "r²SCAN relaxation (4 atoms, 2,560 k-points, 5 steps): 17 s on 16 vCPUs (AMD EPYC).", "r²SCAN single point with band energies (4 atoms, 675 k-points, bands at 264 k-points): 19 s on 4 vCPUs (AMD EPYC).", "Together these used 19 vCPU-minutes."]}}